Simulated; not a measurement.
{"formula": "Ag3AsSe3", "space_group": "R3c", "property": "surface energy and band edges", "of": {"face": "(0 0 0 1)", "terminations": ["As, with 3 Ag at 1.09 Å beneath it as cut", "3 Se, with 3 Ag at 0.09 Å beneath it as cut"]}, "method": {"name": "r²SCAN on a slab", "program": "dft"}, "notes": ["The cut breaks 5.3 Ag–Se (2.56 to 2.58 Å) bonds per nm², besides 5.3 Ag–Ag (3.24 Å) and 5.3 Ag–Se (3.43 Å) contacts, for the two new faces together.", "The slab's two sides differ, so its energy and stress are their means, and any pair of numbers is in the order of the terminations.", "The slab is bare and stoichiometric. A learned potential (PET-OMat) chose its cut.", "The remaining notes are on the crystal's structure and ground state.", "A real form can lie above another if it is made at high pressure or temperature. DFT can also misrank two forms, as r²SCAN puts rutile above anatase, and hcp Co above bcc.", "r²SCAN puts Cu's and Ag's filled d levels too high, so such a compound's gap is typically 0.6 to 1.1 eV too narrow, and can close."], "caution": "Some of these results are doubtful; see the notes after them.", "values": {"mean_surface_energy_J_per_m2": null, "ionisation_energy_eV": null, "electron_affinity_eV": null}, "structure": {"cell": {"a": 11.389, "c": 8.957}, "sites": [["Ag", "18b", 0.0306, 0.4071, 0], ["As", "6a", 0, 0, 0.1219], ["Se", "18b", 0.2132, 0.4517, 0.6569]], "relaxed_in": "r²SCAN", "starting_structure": "a measured one from the Crystallography Open Database", "slab": {"atoms": 84, "thickness_A": 17.9, "surface_cell": {"a": 11.39, "b": 11.39, "gamma": 60.0}}}, "ground_state": {"method": "r²SCAN", "program": "dft", "energy_above_hull_meV_per_atom": 18, "magnetic_order": "none"}, "notes_on_the_results": {"notes": ["As cut, the slab has an electric field inside, from a polar cut or from charge that passes between its sides, and it wasn't relaxed. Another termination of this face needn't have one. Such a field tilts a slab's levels, and makes its energy depend on its thickness. So its figures are unreliable, and none is given as a value.", "The remaining notes are on the crystal's structure and ground state.", "The crystal lies 18 meV per atom above another structure of this formula, in space group Pnma."], "on_the_method": {"known_error": "None applies, since it gives no value."}}, "run_times": {"this_property": ["The learned potential PET-OMat, first guess at the structure, which DFT may not use (14 atoms): 10 s on 4 vCPUs (AMD EPYC).", "The learned potential PET-OMat, screening and relaxations of candidate slabs, 5 runs (at most 128 atoms): from 1.9 min (1 face) to 11 min (12 faces) on 16 vCPUs, summing to 21 min.", "r²SCAN single point, 8 runs (cell with vacuum): from 24 s (28 atoms, 16 k-points) to 88 s (84 atoms, 6 k-points) on 16 vCPUs (Intel Xeon), summing to 7.4 min.", "r²SCAN single point, 7 runs: from 25 s (14 atoms, 36 k-points) to 82 s (14 atoms, 96 k-points) on 4 vCPUs (Intel Xeon), summing to 5.5 min.", "r²SCAN single point, 2 runs (14 atoms): 11 s (36 k-points) and 39 s (45 k-points) on 4 vCPUs.", "r²SCAN relaxation in a fixed cell, 4 runs (cell with vacuum): from 25 s (28 atoms, 6 k-points, 6 steps) to 4.3 min (42 atoms, 12 k-points, 12 steps) on 16 vCPUs (Intel Xeon), summing to 6.1 min.", "r²SCAN single point with band energies, 2 runs (42 atoms, bands at 20 k-points, cell with vacuum): 92 s (9 k-points) and 1.8 min (16 k-points) on 16 vCPUs (Intel Xeon).", "r²SCAN single point with band energies, 2 runs (14 atoms, bands at 1 k-point): 15 s (3×3×3 k-mesh) and 22 s (54 k-points) on 4 vCPUs (Intel Xeon).", "HSE06 single point with band energies (14 atoms, 54 k-points, bands at 4 k-points): 86 s on 16 vCPUs (AMD EPYC).", "HSE06 single point, 2 runs (28 atoms, cell with vacuum): 53 s (4 k-points) and 2.0 min (6 k-points) on 16 vCPUs (Intel Xeon).", "Together these used 12 vCPU-hours.", "These runs were for 7 cuts of its faces together."]}}